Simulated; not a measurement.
{"formula": "Sc2IrAuGa4", "space_group": "Amm2", "property": "plasma frequency and Fermi velocity", "method": {"name": "r²SCAN", "program": "The DFT code and BoltzTraP2 26.3.1", "known_error": "In our tests on 28 metals, its plasma frequencies missed the measured ones by 13% in the median and were mostly too high, most of all in the magnets Fe and FeSn, at 1.7 and 2.6 times the measured."}, "notes": ["BoltzTraP2 interpolated the bands from 684 irreducible k-points. The sums over the Fermi surface are at 300 K, without spin–orbit coupling. The plasma frequency is Drude's, unscreened. All electrons are taken to have one mean free path λ, which isn't calculated. Correlations that make electrons heavier are left out."], "values": {"plasma_frequency_eV": 3.89, "rms_fermi_velocity_1e5_m_per_s": 5.24, "resistivity_times_mean_free_path_1e-16_ohm_m2": 18.2, "lowest_plasma_frequency_eV": 3.02, "highest_plasma_frequency_eV": 4.82, "resistivity_times_mean_free_path_along_best_axis_1e-16_ohm_m2": 12.2, "resistivity_times_mean_free_path_along_worst_axis_1e-16_ohm_m2": 27.9}, "structure": {"cell": {"a": 6.588, "b": 4.231, "c": 9.805}, "sites": [["Sc", "2a", 0, 0, 0], ["Sc", "2b", 0.5, 0, 0.1678], ["Ir", "2a", 0, 0, 0.2858], ["Au", "2b", 0.5, 0, 0.8789], ["Ga", "4c", 0.1958, 0, 0.7093], ["Ga", "4c", 0.2936, 0, 0.4536]], "relaxed_in": "r²SCAN", "starting_structure": "a calculated one from the Open Quantum Materials Database"}, "ground_state": {"method": "r²SCAN", "program": "dft", "energy_above_hull_meV_per_atom": 20, "magnetic_order": "none"}, "notes_on_the_results": {"notes": ["The plasma frequency is 4.82 eV along b, 3.61 along c and 3.02 along a, with a root mean square of 3.89. On their own k-mesh, these sums have 0.36 states per eV and atom at the Fermi level.", "The resistivity times λ is 12.2 × 10⁻¹⁶ Ω m² along b, 21.3 along c and 27.9 along a, with a harmonic mean of 18.2."]}, "run_times": {"this_property": ["r²SCAN single point with band energies (8 atoms, 320 k-points, bands at 108 k-points): 31 s on 4 vCPUs (AMD EPYC).", "r²SCAN single point with band energies, 4 runs (8 atoms, 320 k-points): from 17 s (bands at 320 k-points) to 24 s (bands at 684 k-points) on 16 vCPUs (AMD EPYC), summing to 78 s.", "BoltzTraP2, band interpolation and Boltzmann transport, 3 runs (8 atoms, 6 bands): from 4 s (108 irreducible k-points) to 7 s (684 irreducible k-points) on 4 vCPUs (AMD EPYC), summing to 15 s.", "Together these used 24 vCPU-minutes."]}}